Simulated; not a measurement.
{"formula": "NaBaUO4", "space_group": "I4mm", "property": "effective masses", "method": {"name": "r²SCAN+U without spin–orbit coupling or phonons, as the bare bands' conductivity masses, averaged over each edge's carriers at 300 K", "program": "The DFT code and BoltzTraP2 26.3.1"}, "notes": ["A carrier's mass is the harmonic mean over directions.", "The distance to the next band is the least at one k-point, among the states within 0.1 eV of the edge.", "The moments are held in their order, which a real crystal may have lost at 300 K. Another order, even of nearly the same energy, can halve or double a heavy mass.", "Values are capped at 50 mₑ. A heavier mass is only rough, and the interpolation's noise can make it far too light.", "These masses can depend strongly on the U, and with the same U two codes differed by a quarter in one of our tests. Real carriers in such a crystal may hop as small polarons, which are left out.", "In reality an actinide's 5f bands are much changed by spin–orbit coupling and by correlation, which are left out, so the figures for any edge that is made of them are only a rough guide.", "The remaining notes are on the crystal's structure and ground state.", "The ground state's moments on uranium are the spins alone, without the orbital moments that spin–orbit coupling brings. The real moments on uranium, and their order, may be quite different, or they may vanish.", "In our tests on UO₂, CeO₂ and CeF₃, the gap in r²SCAN+U was about 1 to 3 eV too narrow (against the measured gaps in Chen and Kaltsoyannis, J. Phys. Chem. C 126, 11426, 2022; Lukens et al., Chemical Science, 2023; and Itoh et al., Journal of Luminescence, 2009).", "With spin–orbit coupling a gap in r²SCAN+U is usually too narrow, so it needn't be nearer the real one than the gap without.", "r²SCAN+U can choose the wrong magnetic order, or give one to a crystal that really has none."], "caution": "Some of these results are doubtful; see the notes after them.", "structure": {"cell": {"a": 4.375, "c": 12.947}, "sites": [["Na", "2a", 0, 0, 0], ["Ba", "2a", 0, 0, 0.3053], ["U", "2a", 0, 0, 0.6527], ["O", "2a", 0, 0, 0.4965], ["O", "2a", 0, 0, 0.8153], ["O", "4b", 0, 0.5, 0.1609]], "relaxed_in": "r²SCAN+U (U = 1 eV on uranium)", "starting_structure": "a calculated one from the Alexandria database"}, "values": {"electron_mass_mₑ": 3.0, "electron_masses_by_direction_mₑ": {"in the ab plane": 2.0, "along c": "over 50"}, "electron_density_of_states_mass_mₑ": 7.5, "effective_density_of_conduction_states_at_300_K_per_cm3": 5.1e+20, "distance_to_the_next_conduction_band_of_its_spin_eV": 0.0, "hole_mass_mₑ": "over 50", "hole_masses_by_direction_mₑ": {"in the ab plane": "over 50", "along c": "over 50"}, "hole_density_of_states_mass_mₑ": 31, "effective_density_of_valence_states_at_300_K_per_cm3": 4.3e+21, "distance_to_the_next_valence_band_of_its_spin_eV": 1.27}, "ground_state": {"method": "r²SCAN+U", "program": "dft", "energy_above_hull_meV_per_atom": 77, "magnetic_order": "antiferromagnetic"}, "notes_on_the_results": {"notes": ["Electrons: 1.98 mₑ in the ab plane and 580 along c, with a harmonic mean of 2.97. Their density-of-states mass, with all bands and valleys, is 7.46 mₑ. At the edge's own wavevector, the next band of its spin lies 0.01 eV higher. Among the states within 0.1 eV of the edge, that vertical distance falls to zero.", "Holes: 120 mₑ in the ab plane and 83000 along c, with a harmonic mean of 180. Their density-of-states mass, with all bands and valleys, is 30.6 mₑ. At the edge's own wavevector, the next band of its spin lies 1.39 eV lower. Among the states within 0.1 eV of the edge, that vertical distance falls to about 1.27 eV.", "The magnetic cell is twice as large as the crystal's primitive cell. That folds the bands, so the next band can be the same one, brought from another wavevector."], "on_the_method": {"known_error": "We have no test on magnets or on bands as narrow as its holes', whose masses depend strongly on the functional and the U, and whose real carriers often hop as small polarons."}}, "run_times": {"this_property": ["r²SCAN+U single point with band energies, 6 runs (14 atoms, 144 k-points, spin-polarised): from 21 s (bands at 42 k-points) to 3.4 min (bands at 153 k-points) on 16 vCPUs, summing to 8.8 min.", "BoltzTraP2, band interpolation and Boltzmann transport (14 atoms, 10 bands, 387 irreducible k-points): 7 s on 4 vCPUs (AMD EPYC).", "Together these used 2.4 vCPU-hours."]}}